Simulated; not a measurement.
{"formula": "NiFe2Br6Cl2", "space_group": "P-3", "property": "refractive index and optical absorption", "method": {"name": "r²SCAN+U+rVV10 by independent particles, moved to HSE06's gap, without excitons, local fields, phonons or spin–orbit coupling", "program": "dft", "known_error": "We have no test on magnets, and in our tests on 54 other crystals with direct gaps over 1.2 eV, it missed the refractive index measured below the gap by 3% on average."}, "notes": ["In a magnet one shift for all transitions is crude, and those within an ion's own shell, which colour many such crystals, are missing. Local fields would lower the index and the absorption most for light polarised perpendicular to its layers. In our tests on four layered semiconductors, that index less the one within the layers was 0.2 to 0.6 too high, so a large birefringence may be half the real one, and a small one many times too small or of the wrong sign.", "The onsets share the error of HSE06's gap. In our tests on 44 magnetic insulators of 3d metals, HSE06 missed the measured gap, mostly an edge of absorption, by 0.7 eV on average, and was usually too wide.", "Coordinates of k are in the reciprocal axes of the conventional cell.", "The remaining notes are on the crystal's structure and ground state.", "In our tests on five chlorides and bromides, the gap in r²SCAN with a U was up to 1.5 eV too narrow.", "r²SCAN+U+rVV10 can choose the wrong magnetic order, or give one to a crystal that really has none."], "values": {"refractive_index_at_long_wavelengths": 2.03, "electronic_permittivity": 4.12, "refractive_index_at_589_nm": 2.19, "refractive_index_at_589_nm_by_polarisation": {"across c": 2.2, "along c": 2.19}, "birefringence_at_long_wavelengths": 0.005, "birefringence_at_589_nm": 0.012, "abbe_number": 6.2, "onset_of_direct_absorption_at_1_per_μm_eV": 2.9, "onset_above_band_gap_eV": 0.29, "onset_of_direct_absorption_at_10_per_μm_eV": 2.99, "direct_absorption_at_589_nm_per_μm": 0, "efficiency_of_an_ideal_solar_cell_0.5_μm_thick_by_direct_absorption_percent": 5.1}, "structure": {"cell": {"a": 6.486, "c": 8.924}, "sites": [["Ni", "1a", 0, 0, 0], ["Fe", "2d", "1/3", "2/3", 0.2539], ["Br", "6g", -0.0103, 0.313, 0.1687], ["Cl", "2d", "1/3", "2/3", 0.4938]], "relaxed_in": "r²SCAN+U+rVV10 (U = 2.4 eV on Ni and 2.5 eV on Fe)", "starting_structure": "a calculated one from the Alexandria database"}, "ground_state": {"method": "r²SCAN+U+rVV10", "program": "dft", "energy_above_hull_meV_per_atom": 98, "magnetic_order": "ferrimagnetic"}, "notes_on_the_results": {"notes": ["Every transition is moved up by 0.69 eV, which makes the least direct gap 2.90 eV, as in HSE06. The band gap in HSE06 is 2.62 eV, and without a phonon or the flip of a spin nothing is absorbed between the two.", "The transition across r²SCAN+U+rVV10's least direct gap, at a point near k = (0.6, −0.23, 0.08), is weak: its Kane energy 2|p|²/m is 0.06 eV, as a mean over polarisations (0.09 across c and 0.01 along c). No transition at that point up to 3.0 eV higher has a mean Kane energy of 1 eV. But absorption is strong just above that gap, so the transition across the least direct gap doesn't describe the edge.", "The polarisations' onsets lie close together: their spread, from where one reaches 1 per μm to where all do, is 0.03 eV.", "Up to 10 eV, the mean ε₂, smoothed by 0.1 eV, has peaks of 5.3 at 3.4 eV, 3.7 at 4.1 eV and 1.6 at 5.9 eV.", "Sunlight (AM1.5G) offers 4.8 mA/cm² above the band gap of 2.62 eV, of which a film 500 nm thick on a mirror, with no reflection at its front, absorbs 2.4 by direct transitions. With only the radiative loss of a perfect absorber with that gap, a film's efficiency would be 5.1%."]}, "run_times": {"this_property": ["HSE06 single point with band energies (11 atoms, 24 k-points, bands at 1 k-point, spin-polarised): 48 s on 16 vCPUs (Intel Xeon).", "r²SCAN+U+rVV10 single point with independent-particle optics (11 atoms, 150 k-points, 75-point k-mesh for the optics, 130 bands, k·p interpolation between the k-points, spin-polarised): 55 s on 16 vCPUs (Intel Xeon).", "r²SCAN+U+rVV10 single point with independent-particle optics (11 atoms, 150 k-points, 1 k-point for the optics, 36 empty bands, spin-polarised): 56 s on 16 vCPUs (Intel Xeon).", "Together these used 42 vCPU-minutes."]}}